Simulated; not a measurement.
{"formula": "K3Na(SO4)2", "space_group": "P-3m1", "property": "Seebeck coefficient against doping and temperature", "of": {"carriers": "holes"}, "method": {"name": "Boltzmann equation at a constant relaxation time, on r²SCAN's bands with spin–orbit coupling", "program": "The DFT code and BoltzTraP2 26.3.1", "known_error": "In our only tests with gaps over 1 eV in r²SCAN, on three oxides and TiCoSb, whose gaps reach 2.2 eV, it fell short of all 14 measured coefficients, typically by a third."}, "notes": ["BoltzTraP2 interpolated the bands from 49 k-points that symmetry leaves distinct, and misses further points near the edges by about 2 meV.", "Each mass is that of one parabolic band with as many holes and the same conductivity or Seebeck coefficient.", "The values without an axis are for grains of all orientations side by side.", "While one sign of carrier conducts, the coefficient depends on how the relaxation time changes with energy, and not on its length. The second set of values has scattering in proportion to the density of states, which in doped crystals missed measurements by more, nearly always falling short, and sometimes had the wrong sign.", "Doping only moves the Fermi level in the static crystal's bands, which is crude at 10²¹ per cm³. Phonon drag and polarons are left out, and whether the crystal can be so doped or so heated isn't calculated.", "The remaining notes are on the crystal's structure and ground state.", "The gap in r²SCAN is typically 20 to 30% too narrow, by our tests."], "caution": "Some of these results are doubtful; see the notes after them.", "structure": {"cell": {"a": 5.661, "c": 7.289}, "sites": [["K", "1a", 0, 0, 0], ["K", "2d", "1/3", "2/3", 0.3257], ["Na", "1b", 0, 0, 0.5], ["S", "2d", "1/3", "2/3", 0.7682], ["O", "2d", "1/3", "2/3", 0.9689], ["O", "6i", 0.191, 0.809, 0.6961]], "relaxed_in": "r²SCAN", "starting_structure": "a measured one from the Crystallography Open Database"}, "values": {"net_doping_per_cm3": [1e+18, 1e+19, 1e+20, 1e+21], "seebeck_coefficient_microvolt_per_K": {"300 K": [815, 617, 418, 218], "600 K": [861, 662, 464, 265], "900 K": [889, 691, 492, 294]}, "seebeck_coefficient_with_scattering_by_density_of_states_microvolt_per_K": {"300 K": [808, 610, 411, 214], "600 K": [854, 655, 457, 257], "900 K": [884, 685, 487, 288]}, "seebeck_coefficient_by_axis_microvolt_per_K": {"a": {"300 K": [812, 614, 416, 216], "600 K": [865, 666, 468, 269], "900 K": [899, 700, 502, 304]}, "c": {"300 K": [819, 620, 422, 221], "600 K": [855, 657, 458, 258], "900 K": [876, 677, 479, 279]}}, "conductivity_over_relaxation_time_1e18_per_ohm_m_s": {"300 K": [0.004, 0.04, 0.4, 3.8], "600 K": [0.0027, 0.027, 0.27, 2.6], "900 K": [0.002, 0.02, 0.2, 2.0]}, "conductivity_over_relaxation_time_by_axis_1e18_per_ohm_m_s": {"a": {"300 K": [0.0034, 0.034, 0.34, 3.2], "600 K": [0.0023, 0.023, 0.23, 2.2], "900 K": [0.0018, 0.018, 0.18, 1.7]}, "c": {"300 K": [0.0051, 0.051, 0.51, 4.9], "600 K": [0.0035, 0.035, 0.35, 3.4], "900 K": [0.0025, 0.025, 0.25, 2.4]}}, "fermi_level_below_the_valence_band_top_eV": {"300 K": [-0.2, -0.14, -0.08, -0.01], "600 K": [-0.44, -0.32, -0.2, -0.08], "900 K": [-0.69, -0.52, -0.34, -0.15]}, "conductivity_mass_in_electron_masses": {"300 K": [7.1, 7.1, 7.1, 7.4], "600 K": [10, 10, 10, 11], "900 K": [14, 14, 14, 14]}, "seebeck_mass_in_electron_masses": {"300 K": [12, 12, 12, 11], "600 K": [8.6, 8.6, 8.6, 8.2], "900 K": [7.1, 7.1, 7.1, 6.9]}, "highest_power_factor_over_relaxation_time_1e10_W_per_m_K2_s": {"300 K": 18, "600 K": 18, "900 K": 17}, "doping_at_that_power_factor_per_cm3": {"300 K": 1e+21, "600 K": 1e+21, "900 K": 1e+21}, "seebeck_coefficient_at_that_power_factor_microvolt_per_K": {"300 K": 218, "600 K": 265, "900 K": 294}, "gap_of_these_bands_eV": 6.36}, "ground_state": {"method": "r²SCAN", "program": "dft", "energy_above_hull_meV_per_atom": 0, "magnetic_order": "none"}, "notes_on_the_results": {"notes": ["The holes are so heavy that they may hop rather than move in bands, which the calculation assumes.", "The bands have a gap of 6.36 eV, against a gap of 6.37 eV without spin–orbit coupling.", "Within 0.3 eV of their top, the valence bands have maxima at A (one valley, shared by 2 bands), at A (one valley, 0.11 eV lower), at Γ (one valley, shared by 2 bands, 0.15 eV lower), at K (2 valleys, 0.17 eV lower) and further off at other points. Valleys with a barrier of under 15 meV between them count as one.", "The highest power factor is sought among the dopings of 10¹⁷ to 10²¹ per cm³ that give the coefficient the carriers' own sign, and leave the Fermi level within 0.5 eV of the gap. At 300, 600 and 900 K it is still rising at one of those limits."]}, "run_times": {"this_property": ["r²SCAN+SOC single point with band energies, 3 runs (14 atoms, 4×4×4 k-mesh): from 9 s (bands at 3 k-points) to 17 s (bands at 55 k-points) on 16 vCPUs (AMD EPYC), summing to 37 s.", "BoltzTraP2, band interpolation and Boltzmann transport (14 atoms, 7 bands, 49 irreducible k-points): 5 s on 4 vCPUs (AMD EPYC).", "BoltzTraP2, band interpolation and search for valleys (14 atoms, 7 bands, 49 irreducible k-points): 3 s on 4 vCPUs (AMD EPYC).", "Together these used 10 vCPU-minutes."]}}